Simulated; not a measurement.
{"formula": "Al5C3N", "space_group": "P6_3/mmc", "property": "band gap", "method": {"name": "HSE06, without phonons or spin–orbit coupling, but for the values that name the coupling", "program": "dft", "known_error": "In our tests on 150 semiconductors to which it gave 1 to 4 eV, HSE06 missed the measured gap by 0.3 eV on average, and was up to about 1 eV too narrow in ionic ones."}, "notes": ["The remaining notes are on the crystal's structure and ground state.", "A measured crystal that otherwise matches it is reported with a distortion to a lower symmetry, which the calculated one lacks."], "values": {"band_gap_eV": 2.31, "gap_type": "indirect", "valence_top_at": "Γ", "conduction_bottom_at": "M", "least_direct_gap_eV": 3.08, "least_direct_gap_at": "M", "band_gap_with_spin_orbit_eV": 2.31}, "measured": ["Measured on Al5C3N (alloy, P63/mmc): band gap 2.2 eV."], "structure": {"cell": {"a": 3.328, "c": 20.804}, "sites": [["Al", "2c", "1/3", "2/3", 0.25], ["Al", "4e", 0, 0, 0.1541], ["Al", "4f", "1/3", "2/3", 0.0479], ["C", "2a", 0, 0, 0], ["C", "4f", "1/3", "2/3", 0.1401], ["N", "2b", 0, 0, 0.25]], "relaxed_in": "r²SCAN", "starting_structure": "a measured one from the Crystallography Open Database"}, "ground_state": {"method": "r²SCAN", "program": "dft", "energy_above_hull_meV_per_atom": 46, "band_gap_eV": 1.84, "magnetic_order": "none"}, "notes_on_the_results": {"notes": ["Spin–orbit coupling doesn't change the gap in r²SCAN on this structure, and so is taken not to change HSE06's.", "The remaining notes are on the crystal's structure and ground state.", "The crystal's relaxation began in space group P6_3mc with 18 atoms in the primitive cell, and ended within 0.03 Å of the higher symmetry of space group P6_3/mmc."]}, "run_times": {"this_property": ["HSE06 single point with band energies (18 atoms, 98 k-points, bands at 1 k-point): 22 s on 16 vCPUs (AMD EPYC).", "r²SCAN+SOC single point with band energies (18 atoms, 98 k-points, with a search for the band edges): 69 s on 16 vCPUs (AMD EPYC).", "Together these used 24 vCPU-minutes.", "Of these, the runs added for a study of the band edges with spin–orbit coupling used 18 vCPU-minutes."]}}